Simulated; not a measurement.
{"reaction": "[Ru(NH₃)₂(H₂O)₄]²⁺ + NH₃ ⇌ [Ru(NH₃)₃(H₂O)₃]²⁺ + H₂O", "what": "Binding of NH₃, to give Ru(II) with 3 × ammonia, at a net charge of +2", "ligand": {"name": "ammonia", "as_a_neutral_molecule": "NH₃", "SMILES_without_its_movable_protons,_and_with_its_donors_numbered": "[NH3:1]"}, "about": "An equilibrium in water at 25 °C and infinite dilution, of the sort that decides what wet etches, cleans and polishes dissolve and keep in solution. A complex here has one central atom, and is given in its lowest form found, with whatever number of bound waters that has. Ions and ligands are crossed to fill series, so many of these species would really precipitate, polymerise or react further, or form too slowly to be seen, and none of that is considered.", "series": ["Binding of NH₃, to give M(II) with 3 × ammonia, at a net charge of +2", "Binding of L, with a charge of 0, to give Ru(II) with 3 × L, at a net charge of +2", "Binding of NH₃, to give Ru(II) with n × ammonia, at a net charge of +2"], "method": {"solvent": "There are two models of the water, both inside a continuum. The fuller one gives each solute 12 explicit outer waters, beyond any that are bound to its centre. The other has no outer waters. The continuum has no hydrogen bonds, and hydrates small or highly charged ions too weakly, so without outer waters a reaction that neutralises charge is often too favourable by many powers of ten.", "structures": "The learned potential OrbMol-v2, with a cheap continuum and corrections from DFT, searched the number of bound waters, the donors, the protons' places, the shape and the conformation. The lowest forms were then relaxed in B3LYP-D4 by PySCF, in C-PCM water with SMD's radii, with def2-SVP on H to F, def2-TZVP on heavier atoms (less the main groups' f functions), and diffuse functions on N, chalcogens and halogens. They were ranked by their free energy in ωB97M-V, the main method, less 8 kJ/mol for each bound water, which is our estimate of its gain from outer waters. The lowest was given outer waters, as were any close second and any likely form with one or two more bound waters, which may last only among outer ones. The lowest of those was then taken, by that method and the potential's vibrations, or by DFT's own where those were in doubt. It's used in every method. The model with no outer waters uses the form from which that cluster was begun, which needn't be its own lowest. Except under its clusters, a species is described below as it is with no outer waters.", "outer_waters": "The learned potential searched about 250 arrangements of the outer waters on that form, and B3LYP-D4 relaxed the whole of the likeliest cluster in which the solute keeps its protons and ligands. Its vibrations are from one-sided differences of DFT's forces, less the potential's estimate of their anharmonic error. A solute X has the chemical potential of X(H₂O)₁₂, less that of (H₂O)₁₂ at a twelfth of the liquid's concentration. One minimum so stands for the liquid's many arrangements. Bound waters may come off as it relaxes, which leaves more than 12 outer ones, and those further ones are subtracted at water's own chemical potential. The solute's conformation isn't searched again among the waters, so it may keep an inner hydrogen bond that they would really open. A free ligand, or an ion with only water's ligands, usually has the mean of two or three independent searches. Any CCSD(T) value with outer waters is ωB97M-V's, plus what CCSD(T) changes in the reaction without them, in which each proton is for this counted as H₃O⁺ less H₂O. There is none if a species has another form among the waters.", "free_energies": "All methods share the terms for nuclear motion: a rigid rotor with B3LYP-D4's unscaled harmonic vibrations, from differences of its forces, with Grimme's free-rotor entropy for modes under about 100 cm⁻¹. Small imaginary wavenumbers, which waters' nearly free turns often give, count as real. The terms include the spin's multiplicity and the symmetry number, which for a complex and its clusters is that of its donors on the nearest ideal polyhedron, halved if it's chiral and its ligand isn't. A linear complex has the whole molecule's, if that is larger. Other forms, conformers and orbital degeneracy aren't counted. Solutes are at 1 mol/L, and water is the pure liquid.", "energies": "Final energies are single points by PySCF, in the def2-TZVPD basis with density fitting, in SMD's continuum of water at 25 °C, with SMD18's radii for Br and I and at least 2 Å for each metal. Elements past Kr have def2's scalar-relativistic core potentials, and there is no other relativity, no spin–orbit coupling and no counterpoise correction. The second continuum is C-PCM, with 1.2 times the van der Waals radii (1.32 Å for H, and at least 2.4 Å for metals) and no surface tensions. The values in a vacuum are on the same structures. There most ions with two or more negative charges don't bind their last electrons, which only the basis holds in. CCSD(T) is a composite estimate of its basis limit in a vacuum, with ωB97M-V's solvation energy added: Hartree–Fock in quadruple zeta, MP2's correlation extrapolated from triple and quadruple zeta (both by PySCF), and Psi4's DLPNO-CCSD(T) less its local MP2 in triple zeta, with its normal cut-offs, but for a tight one on pairs and looser ones on triples. The bases are jun-cc-pV(n+d)Z for H, B to F and Al to Cl, cc-pwCVnZ for the d block, and aug-cc-pwCVnZ less its highest diffuse shell for the heavier p block, with core potentials from Cu on. The d block's outer cores and the heavier p block's d shells are correlated, and other cores are frozen. On 14 small reactions of ours, the local approximation was 0.014 eV (0.6% of their mean size) from canonical CCSD(T) on average, and at most 0.04 eV (3%), and bound every complex a little too weakly.", "water": "With outer waters, a water molecule's chemical potential is the step from (H₂O)₁₂ to (H₂O)₁₃, by the means of about 16 searches of each. Without them, it's that of one molecule in the continuum, at 55.34 mol/L.", "properties": "Charges, spins and Wiberg's bond orders are of ωB97M-V's orbitals in SMD, in intrinsic atomic orbitals that are built on the free atoms' Hartree–Fock orbitals. The frontier levels are that calculation's too, where the lowest empty one is often a diffuse state, and the dipole is about the centre of mass.", "tests": "Of 464 species that were searched again with twice the starts, 13 came out over 14 kJ/mol lower with outer waters, which is 2.5 powers of ten in a constant, and 13 as much higher. The largest fall was 25 kJ/mol. Of 925 searches of outer waters on ions that had several, 1 ended over 25 kJ/mol above their middle one, or the lower of two. Such a stray is left out, but wouldn't be noticed in a complex with a ligand, which nearly always has only one. In 189 reactions with no outer waters, ωB97M-V/def2-QZVPPD was 2.9 kJ/mol from the main method on average (4.2% of their free energies' mean size). In 189 reactions with no outer waters, ωB97M-V by Psi4 was 0.9 kJ/mol from the main method on average (1.3% of their free energies' mean size).", "runs": "The runs below include those on rival forms, whose warnings needn't apply to the forms that are used."}, "results": [{"model": "with 12 outer waters", "equation": "[Ru(NH₃)₂(H₂O)₄]²⁺ + NH₃ ⇌ [Ru(NH₃)₃(H₂O)₃]²⁺ + H₂O", "known_error": "Against 553 binding constants that were measured, or follow from measured constants, ωB97M-V's values with 12 outer waters were 2.5 powers of ten off on average (50% of their mean size), with a mean error of +1.8. The other methods' average misses were: PBE0-D3(BJ) 3.3, r²SCAN-D4 2.9, CCSD(T) 2.5 (on 131). Between like-charged cases that differ only in the ion or the ligand, the 2741 changes were off by 67% of their measured mean size, and 92% of the 1754 of a power of ten or more had the right sign. Within one oxidation state, the 2708 changes were off by 67% of their measured mean size, and 92% of the 1736 of a power of ten or more had the right sign. The check of ωB97M-V, whose marks were 2 powers of ten, 50% and 85%, was missed. For the 270 with a ligand that we class, like this one, as binding by one donor, the mean error was +0.3, with a standard deviation of 1.9. For the 78 with this case's charges, the mean error was +2.4, with a standard deviation of 1.8. For the 23 with this ligand, the mean error was +1.3, with a standard deviation of 1.1. Too few have this ion to give an error for those.", "scatter": "Independent searches of one solute's outer waters scatter by about 6 kJ/mol, which here is a standard deviation of about 1.5 in the value.", "log₁₀ K of binding": {"ωB97M-V": 6.1, "PBE0-D3(BJ)": 7.4, "r²SCAN-D4": 6.6, "CCSD(T)": 6.6}, "agreement": "The 4 methods agree in sign, and span 1.3, or 21% of ωB97M-V's value. They share the structures and the model of the water, whose errors aren't in that spread."}, {"model": "with no outer waters", "equation": "[Ru(NH₃)₂(H₂O)₄]²⁺ + NH₃ ⇌ [Ru(NH₃)₃(H₂O)₃]²⁺ + H₂O", "known_error": "Against 553 binding constants that were measured, or follow from measured constants, ωB97M-V's values with no outer waters were 9.3 powers of ten off on average (185% of their mean size), with a mean error of +9.3. The other methods' average misses were: PBE0-D3(BJ) 10.0, r²SCAN-D4 10.1, LC-ωPBE-D3(BJ) 10.4, CCSD(T) 9.1 (on 188). Between like-charged cases that differ only in the ion or the ligand, the 2741 changes were off by 121% of their measured mean size, and 93% of the 1754 of a power of ten or more had the right sign. Within one oxidation state, the 2708 changes were off by 120% of their measured mean size, and 93% of the 1736 of a power of ten or more had the right sign. The check of ωB97M-V, whose marks were 2 powers of ten, 50% and 85%, was missed. For the 270 with a ligand that we class, like this one, as binding by one donor, the mean error was +6.9, with a standard deviation of 5.1. For the 78 with this case's charges, the mean error was +4.3, with a standard deviation of 3.5. For the 23 with this ligand, the mean error was +3.0, with a standard deviation of 1.5. Too few have this ion to give an error for those.", "log₁₀ K of binding": {"ωB97M-V": 8.4, "PBE0-D3(BJ)": 9.9, "r²SCAN-D4": 9.3, "LC-ωPBE-D3(BJ)": 9.5, "CCSD(T)": 8.9}, "agreement": "The 5 methods agree in sign, and span 1.5, or 18% of ωB97M-V's value. They share the structures and the model of the water, whose errors aren't in that spread.", "in_another_continuum": {"ωB97M-V in C-PCM": 8.4}}], "free_energy's_parts_kJ_per_mol": {"ωB97M-V energy in a vacuum": -67.6, "ωB97M-V SMD solvation": 7.1, "B3LYP-D4 nuclear motion, with spin and symmetry": 12.6, "total with no outer waters": -47.9, "ωB97M-V change to the model with outer waters": 13.3, "total with 12 outer waters": -34.6}, "species": [{"species": "[Ru(NH₃)₂(H₂O)₄]²⁺", "spin": "singlet", "spins_tried": ["singlet"], "coordination_number": 6, "shape": "octahedral", "opposite_each_other": ["H₂O and H₂O", "H₂O and NH₃", "H₂O and NH₃"], "bonds_to_the_centre": [{"donor": "NH₃", "B3LYP-D4_lengths_Å": [2.102, 2.102], "ωB97M-V_bond_orders": [0.44, 0.43]}, {"donor": "H₂O", "B3LYP-D4_lengths_Å": [2.145, 2.151, 2.189, 2.191], "ωB97M-V_bond_orders": [0.29, 0.28, 0.24, 0.24]}], "ωB97M-V_charges_e": {"Ru": 0.85, "NH₃, on average": 0.26, "H₂O, on average": 0.16}, "most_positive_proton": {"on": "O", "ωB97M-V_charge_e": 0.434, "B3LYP-D4_bond_length_Å": 0.971}, "ωB97M-V_levels_eV": {"highest filled": -8.056, "lowest empty": 0.394}, "ωB97M-V_dipole_D": 2.85, "ωB97M-V_SMD_solvation_energy_kJ_per_mol": -865.2, "CCSD_T1_diagnostic": 0.0137, "B3LYP-D4_zero_point_energy_kJ_per_mol": 469.4, "symmetry_number": 2, "searched": {"relaxations by the learned potential": 352, "constitutions ranked by DFT": 6, "forms that DFT began to relax": 8}, "its_clusters_with_outer_waters": [{"hydrogen_bonds_given_to_the_outer_waters": 11, "hydrogen_bonds_taken_from_them": 3, "ωB97M-V_charge_on_them_e": 0.46, "B3LYP-D4_bonds_to_the_centre_Å": {"NH₃": [2.108, 2.108], "H₂O": [2.147, 2.157, 2.205, 2.213]}, "ωB97M-V_chemical_potential_less_that_with_no_outer_waters_kJ_per_mol": -26.5}]}, {"species": "NH₃", "spin": "singlet", "most_positive_proton": {"on": "N", "ωB97M-V_charge_e": 0.304, "B3LYP-D4_bond_length_Å": 1.023}, "ωB97M-V_most_negative_donor's_charge_e": -0.91, "ωB97M-V_levels_eV": {"highest filled": -10.225, "lowest empty": 1.528}, "ωB97M-V_dipole_D": 2.06, "ωB97M-V_SMD_solvation_energy_kJ_per_mol": -13.8, "CCSD_T1_diagnostic": 0.0081, "B3LYP-D4_zero_point_energy_kJ_per_mol": 88.7, "symmetry_number": 3, "searched": {"relaxations by the learned potential": 88, "constitutions ranked by DFT": 1, "forms that DFT began to relax": 1}, "its_clusters_with_outer_waters": [{"hydrogen_bonds_given_to_the_outer_waters": 0, "hydrogen_bonds_taken_from_them": 1, "ωB97M-V_charge_on_them_e": -0.11, "ωB97M-V_chemical_potential_less_that_with_no_outer_waters_kJ_per_mol": 13.4}, {"hydrogen_bonds_given_to_the_outer_waters": 0, "hydrogen_bonds_taken_from_them": 1, "ωB97M-V_charge_on_them_e": -0.12, "ωB97M-V_chemical_potential_less_that_with_no_outer_waters_kJ_per_mol": 7.4}, {"hydrogen_bonds_given_to_the_outer_waters": 1, "hydrogen_bonds_taken_from_them": 1, "ωB97M-V_charge_on_them_e": -0.1, "ωB97M-V_chemical_potential_less_that_with_no_outer_waters_kJ_per_mol": 12.0}]}, {"species": "[Ru(NH₃)₃(H₂O)₃]²⁺", "spin": "singlet", "spins_tried": ["singlet"], "coordination_number": 6, "shape": "octahedral", "opposite_each_other": ["H₂O and NH₃", "H₂O and NH₃", "H₂O and NH₃"], "bonds_to_the_centre": [{"donor": "NH₃", "B3LYP-D4_lengths_Å": [2.104, 2.104, 2.104], "ωB97M-V_bond_orders": [0.43, 0.43, 0.43]}, {"donor": "H₂O", "B3LYP-D4_lengths_Å": [2.198, 2.198, 2.198], "ωB97M-V_bond_orders": [0.23, 0.23, 0.23]}], "ωB97M-V_charges_e": {"Ru": 0.8, "NH₃, on average": 0.25, "H₂O, on average": 0.15}, "most_positive_proton": {"on": "O", "ωB97M-V_charge_e": 0.43, "B3LYP-D4_bond_length_Å": 0.971}, "ωB97M-V_levels_eV": {"highest filled": -7.83, "lowest empty": 0.447}, "ωB97M-V_dipole_D": 1.89, "ωB97M-V_SMD_solvation_energy_kJ_per_mol": -841.2, "CCSD_T1_diagnostic": 0.014, "B3LYP-D4_zero_point_energy_kJ_per_mol": 504.2, "symmetry_number": 3, "searched": {"relaxations by the learned potential": 352, "constitutions ranked by DFT": 6, "forms that DFT began to relax": 8}, "B3LYP-D4_harmonic_wavenumbers_cm⁻¹": "57 60 69 90 97 112 122 124 125 160 165 166 188 189 197 337 338 343 444 444 451 488 498 512 614 627 632 706 710 712 731 732 741 1280 1281 1290 1592 1594 1596 1597 1597 1598 1600 1601 1602 3424 3425 3425 3520 3521 3522 3524 3524 3524 3742 3744 3744 3814 3814 3816", "B3LYP-D4_atoms_Å": "Ru 0.000 0.000 0.000; N 2.088 0.257 -0.006; H 2.379 1.189 0.305; H 2.491 0.137 -0.941; H 2.585 -0.405 0.599; N 0.232 -2.087 -0.140; H 0.532 -2.396 -1.070; H 0.923 -2.468 0.515; H -0.641 -2.587 0.053; N -0.002 -0.118 2.101; H -0.872 -0.504 2.481; H 0.112 0.800 2.541; H 0.750 -0.704 2.480; O 0.020 0.143 -2.193; O -0.261 2.176 0.168; O -2.179 -0.289 -0.016; H -0.569 -0.490 -2.637; H -0.258 1.013 -2.524; H 0.274 2.690 -0.460; H -1.174 2.467 0.011; H -2.661 0.276 0.610; H -2.586 -0.106 -0.879", "its_clusters_with_outer_waters": [{"hydrogen_bonds_given_to_the_outer_waters": 9, "hydrogen_bonds_taken_from_them": 3, "ωB97M-V_charge_on_them_e": 0.33, "B3LYP-D4_bonds_to_the_centre_Å": {"NH₃": [2.111, 2.112, 2.116], "H₂O": [2.184, 2.198, 2.211]}, "ωB97M-V_chemical_potential_less_that_with_no_outer_waters_kJ_per_mol": -11.3}], "the_first_cluster's_B3LYP-D4_atoms_Å": "Ru 0.000 0.000 0.000; N 2.035 -0.116 0.554; H 2.494 0.796 0.627; H 2.588 -0.650 -0.124; H 2.178 -0.578 1.456; N -0.169 -2.093 0.219; H 0.321 -2.594 -0.530; H 0.212 -2.448 1.100; H -1.142 -2.411 0.189; N -0.573 0.240 2.022; H -1.427 -0.283 2.241; H -0.769 1.215 2.269; H 0.135 -0.083 2.689; O 0.645 -0.231 -2.074; O 0.189 2.185 -0.279; O -2.132 -0.001 -0.533; H 0.808 -1.195 -2.271; H 0.020 0.107 -2.766; H 1.135 2.450 -0.416; H -0.295 2.502 -1.079; H -2.579 0.880 -0.537; H -2.328 -0.434 -1.399; O 3.085 0.764 -2.651; H 2.159 0.450 -2.464; H 3.027 1.228 -3.500; O -0.181 1.252 -6.448; H 0.772 1.092 -6.538; H -0.589 0.654 -7.094; O 2.820 2.688 -0.665; H 3.028 2.078 -1.413; H 3.081 3.571 -0.965; O -3.260 -1.439 1.550; H -2.939 -0.928 0.771; H -4.144 -1.087 1.731; O -1.500 3.284 1.563; H -0.765 3.016 0.959; H -1.374 4.231 1.725; O -3.233 2.488 -0.372; H -4.179 2.648 -0.238; H -2.760 2.867 0.413; O -2.520 -1.225 -2.958; H -3.444 -1.240 -3.250; H -2.093 -0.467 -3.438; O -1.443 3.014 -2.338; H -1.406 3.931 -2.647; H -2.233 2.950 -1.749; O -1.063 0.807 -3.883; H -1.249 1.677 -3.456; H -0.753 0.981 -4.803; O 1.231 -2.800 -2.472; H 0.545 -3.078 -3.123; H 2.072 -2.642 -2.957; O -1.032 -3.374 -3.928; H -1.017 -3.288 -4.893; H -1.598 -2.628 -3.615; O 3.696 -1.920 -3.417; H 3.900 -1.928 -4.364; H 3.585 -0.969 -3.190"}], "run_times": ["a search by a learned potential (OrbMol-v2, with a cheap continuum), with single points by B3LYP-D4 in C-PCM water in PySCF, 4 runs (3 to 22 atoms): 18 to 191 s each on 8 vCPUs (AMD EPYC, Intel Xeon).", "relaxation of the likeliest forms by B3LYP-D4 in C-PCM water, in PySCF, 2 runs (21 to 22 atoms): 536 to 575 s each on 8 vCPUs (AMD EPYC).", "a search by a learned potential (OrbMol-v2, with a cheap continuum), with single points and forces by B3LYP-D4 in C-PCM water in PySCF, 2 runs (21 to 22 atoms): 296 to 324 s each on 8 vCPUs (AMD EPYC).", "relaxation of the likeliest forms by B3LYP-D4 in C-PCM water, in PySCF, 2 runs (3 to 4 atoms): 17 to 23 s each on 4 vCPUs (AMD EPYC).", "vibrations by B3LYP-D4 in C-PCM water, in PySCF, 2 runs (3 to 4 atoms): 5 to 7 s each on 4 vCPUs (AMD EPYC).", "def2-TZVPD single points in PySCF, in four functionals in SMD water, and in ωB97M-V also in C-PCM and a vacuum, 9 runs (3 to 22 atoms): 11 to 460 s each on 4 vCPUs (AMD EPYC, Intel Xeon).", "vibrations by B3LYP-D4 in C-PCM water, in PySCF, 2 runs (21 to 22 atoms): 398 to 414 s each on 16 vCPUs (AMD EPYC, Intel Xeon).", "a search of outer waters by a learned potential (OrbMol-v2, with a cheap continuum), 5 runs (40 to 58 atoms): 514 to 1,045 s each on 32 vCPUs (AMD EPYC).", "relaxation with outer waters by B3LYP-D4 in C-PCM water, in PySCF, 5 runs (40 to 58 atoms): 252 to 949 s each on 16 vCPUs (AMD EPYC).", "vibrations with outer waters by B3LYP-D4 in C-PCM water, in PySCF, 7 runs (40 to 58 atoms): 763 to 2,313 s each on 32 vCPUs (AMD EPYC).", "def2-TZVPD single points in PySCF, in three functionals in SMD water, 2 runs (57 to 58 atoms): 1,151 to 1,157 s each on 16 vCPUs (AMD EPYC, Intel Xeon).", "def2-TZVPD single points in PySCF, in three functionals in SMD water, 3 runs (40 atoms): 663 to 699 s each on 8 vCPUs (AMD EPYC)."]}